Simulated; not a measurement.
{"formula": "Na2SrThTe4", "space_group": "P2/m", "property": "band gap", "method": {"name": "HSE06, without phonons or spin–orbit coupling, but for the values that name the coupling", "program": "dft", "known_error": "In our tests on 150 semiconductors to which it gave 1 to 4 eV, HSE06 missed the measured gap by 0.3 eV on average, and was up to about 1 eV too narrow in ionic ones."}, "notes": ["The change that spin–orbit coupling makes to the gap is from HSE06 made self-consistent with it.", "In our tests on 16 gaps under 4 eV, HSE06 with the coupling was 0.2 eV narrower than measured on average, and it can be 1 eV narrower in an ionic crystal.", "Coordinates of k are in the reciprocal axes of the conventional cell."], "structure": {"cell": {"a": 7.841, "b": 4.602, "c": 7.985, "beta": 109.32}, "sites": [["Na", "1a", 0, 0, 0], ["Na", "1f", 0, 0.5, 0.5], ["Sr", "1e", 0.5, 0.5, 0], ["Th", "1g", 0.5, 0, 0.5], ["Te", "2m", 0.2543, 0, 0.7361], ["Te", "2n", 0.2569, 0.5, 0.2652]], "relaxed_in": "r²SCAN+rVV10", "starting_structure": "a calculated one from the Alexandria database"}, "values": {"band_gap_eV": 1.88, "gap_type": "direct", "valence_top_at": "Γ", "conduction_bottom_at": "Γ", "least_direct_gap_eV": 1.88, "band_gap_with_spin_orbit_eV": 1.63, "least_direct_gap_with_spin_orbit_eV": 1.63}, "ground_state": {"method": "r²SCAN+rVV10", "program": "dft", "energy_above_hull_meV_per_atom": 21, "band_gap_eV": 1.64, "band_gap_with_spin_orbit_eV": 1.41, "magnetic_order": "none"}, "notes_on_the_results": {"notes": ["The valence bands are as high at a point near k = (0, 0.1, 0), to within 0.01 eV."]}, "run_times": {"this_property": ["HSE06 single point with band energies, 2 runs (8 atoms): 5 s (18 k-points, bands at 1 k-point) and 20 s (45 k-points, bands at 10 k-points) on 16 vCPUs.", "HSE06+SOC single point with band energies (8 atoms, 18 k-points, bands at 1 k-point): 51 s on 16 vCPUs (Intel Xeon).", "Together these used 20 vCPU-minutes."]}}